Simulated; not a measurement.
{"formula": "AuSb2O6", "space_group": "P4_2/mnm", "property": "magnetic ground state among collinear orders", "method": {"name": "r²SCAN", "program": "dft", "known_error": "On oxides and halides that come out as metals without a U in our tests, it told rightly whether a magnet has a net moment or is an antiferromagnet in 25 of 44, and gave moments to 32 of 38 that have no magnetic order. Its competing phases and elements may have used any of our builds. Put on one zero, their energies agreed within 0.13 meV per atom in nine of ten, but about one magnetic run in fifty ended in another state."}, "notes": ["The moments are spins alone, and a site's is that within a sphere whose radius is about 0.4 of its atom's shortest bond.", "A label such as O1 counts that element's sites, in the structure's order.", "The values with spin–orbit coupling rest on a further run, with no atom moved and the spins started along c. All the others leave it out.", "Without a U, r²SCAN can turn an insulating oxide or halide with moments into a metal.", "r²SCAN can give a metal moments that are too large, or that the real one lacks, and can choose the wrong order."], "caution": "Some of these results are doubtful; see the notes after them.", "values": {"magnetic_order": "antiferromagnetic", "kind_of_order_is_decided_in_this_method": true, "net_moment_μB_per_formula_unit": 0.0, "site_moments_μB": {"Au": [0.45, -0.45], "O1": [0.06, -0.06], "O2": [0.03, -0.03]}, "with_spin_orbit": {"sizes_of_spin_moments_μB": {"Au": 0.44}}, "without_it_on_the_same_k_points": {"sizes_of_spin_moments_μB": {"Au": 0.46}}, "list_of_orders": [{"order": "the ground state's order (spins opposed in half of the Au–Au pairs at 4.75 Å)", "energy_meV_per_magnetic_atom": -52}, {"order": "parallel spins (0.1 μB on Au)", "energy_meV_per_magnetic_atom": 0}, {"order": "no moments", "energy_meV_per_magnetic_atom": 1.1}]}, "structure": {"cell": {"a": 4.761, "c": 9.802}, "sites": [["Au", "2a", 0, 0, 0], ["Sb", "4e", 0, 0, 0.3317], ["O", "4f", 0.3189, 0.3189, 0], ["O", "8j", 0.2917, 0.2917, 0.3137]], "relaxed_in": "r²SCAN", "starting_structure": "a calculated one from the Alexandria database"}, "ground_state": {"method": "r²SCAN", "program": "dft", "energy_above_hull_meV_per_atom": 109}, "notes_on_the_results": {"notes": ["By their coarse meshes of k-points, the list's energies can be several meV off.", "Another structure of this formula, one built by analogy with a form of CuSb₂O₆, in space group P2_1/c, lies 13 meV per atom below the crystal.", "Spins are opposed in half of the Au–Au pairs at 4.76 Å and in half at 5.95 Å. The spins form (100) layers 2.4 Å apart, two up and two down.", "This is the lowest state found from six collinear starts. The list's distances and energies, per Au, are from rougher runs with fewer k-points, on the structure relaxed from parallel spins. With the two compared states relaxed and with the full k-points, this state lies 62 meV per Au below parallel spins."]}}